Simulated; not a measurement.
{"material": "amorphous SiO₂/largely crystalline HfO₂ with an oxide layer of Ta", "family": "dipole layers between amorphous silica and largely crystalline hafnia", "design": {"dopant": "Ta", "codopant": null, "share": 50}, "added_cations_1e14_per_cm2": {"Ta": 7.26}, "method": "Learned potentials made this structure. NEP89 quenched the two films, and PET-MAD relaxed them, and then, with every mass set to 25 u, melted the middle of the stack at 5000 K, held it at 3200 K for 4.5 ps, cooled it to 1400 K in 9 ps and then to 100 K, and relaxed it. r²SCAN at 500 eV (PAW, Γ point, dipole correction) then relaxed it for up to 12 steps, towards 0.12 eV/Å. Atoms tagged 0 stayed where the potentials put them, and those tagged 2 moved as one body. The undoped stacks' and crystalline oxides' values were calculated beforehand in the DFT code, with the same PAW files. A threshold shift is the vacuum step of a blank, which is the same stack with a layer of HfO₂, less this stack's.", "check_against_measurements": "This method missed its check: for six elements, differences between mean shifts were 0.32 V off, where 0.25 was allowed and predicting no change gives 0.44. That supports a large change's direction, and not its size. The other quantities are unchecked.", "limits": "There is no silicon channel, gate metal or fixed charge, and the layer was put at the interface by hand. The potentials have no explicit long-range electrostatics. PET-MAD's energies favour large dipoles more than r²SCAN's do, so it probably exaggerates differences between layers. The slab's free faces can set its gap. The melt's height is fixed by an assumed volume for each oxide, which the added thickness mostly repeats.", "note": "This is one small glass. Its step scatters from glass to glass by 0.6 to 1.2 V, depending on the layer, so only the mean of many is a prediction. A state's shares are as the DFT code divides it among the atoms, and another division would give other shares.", "zero_of_the_shifts": "The blank only adds HfO₂ to HfO₂, which should shift nothing, yet its vacuum step lies 0.26 ± 0.05 V from that of the stack with no layer, for an unknown cause. So the zero of these shifts is unsure by about that much, and those from the blank were mostly more negative than the measured ones. This layer's mean shift is negative from the blank and positive from the stack with no layer, so the calculation doesn't show which way it moves a threshold.", "threshold_shift_of_all_cells_V": {"mean": -0.119, "standard_error": 0.067, "cells": 127, "mean_from_the_stack_with_no_layer": 0.142}, "r2SCAN": {"vacuum_step_hafnia_less_silica_eV": -0.414, "slab_gap_eV": 3.419, "highest_filled_state_shares": {"O": 0.95, "Si": 0.0, "Hf": 0.05, "Ta": 0.0}, "lowest_empty_state_shares": {"O": 0.34, "Si": 0.01, "Hf": 0.08, "Ta": 0.57}, "threshold_shift_V": -0.64, "largest_force_left_eV_per_angstrom": 0.621, "dopants": {"Ta": {"effective_coordination_number": 5.1, "oxygen_bond_angstrom": 1.947, "share_of_its_oxygens_on_Si": 0.14, "share_of_its_oxygens_on_Hf": 0.69}}, "Si_O_Si_bridges": 46, "oxygens_on_one_Si": 4, "O_O_bonds": 0}, "structure_from_the_learned_potentials": {"cell_angstrom": [10.5, 10.5, 30.0], "elements": "O Si O O O Si Si Si Si O O Si O O Si O O Si O O O Si O O O O O Si Si Si O O O O O Si O Si O Si O O O Si Si O O O Si Si O O Si O Si O O O O O O Si O O Si O O O O O O Si Hf O O Hf O Hf O Hf O O Hf O Hf O O O O O Hf Hf Hf O O Hf O O O Hf O Hf O Hf O O O O Hf Hf Hf Hf O Hf O O O Hf O O O O O Hf O Hf O O O O Hf O O O O Hf O O O O O Hf O O O O O Ta O Ta O O O Ta O O Ta Ta Ta O Ta Ta O O O O O O O O O O", "tags": "0001011010000111101011011110001101000101110000011001111010000110010101112222112111222211111122212211222211112211122221122121221111122111212222111111111111111111111111111111", "positions_angstrom": [[9.705, 2.914, 5.459], [5.353, 4.503, 6.87], [2.316, 9.972, 5.984], [6.747, 5.277, 13.97], [0.91, 6.389, 7.8], [9.863, 6.046, 12.363], [5.23, 0.52, 12.03], [0.956, 6.766, 6.2], [2.211, 7.02, 11.901], [6.154, 0.969, 8.065], [7.594, 1.298, 5.897], [10.492, 2.656, 8.609], [0.578, 3.699, 7.514], [7.58, 8.644, 10.534], [3.569, 3.514, 9.855], [0.857, 6.714, 12.734], [2.231, 10.103, 10.322], [9.18, 1.547, 6.236], [5.287, 0.001, 10.447], [6.654, 5.392, 6.49], [8.311, 4.268, 16.702], [2.406, 10.016, 11.944], [1.204, 1.643, 8.987], [0.988, 10.496, 12.586], [7.256, 7.729, 13.01], [5.836, 1.979, 12.228], [10.215, 4.483, 12.137], [7.882, 5.614, 7.496], [3.874, 9.891, 6.52], [2.011, 6.292, 8.985], [3.338, 5.893, 12.178], [6.581, 6.251, 10.267], [5.508, 2.968, 6.353], [9.336, 6.239, 13.881], [10.183, 0.298, 5.886], [0.75, 9.684, 6.449], [4.953, 0.424, 5.818], [7.906, 7.176, 9.935], [9.308, 1.839, 7.834], [3.928, 4.394, 12.158], [10.155, 10.493, 10.323], [5.039, 4.27, 10.749], [0.666, 5.363, 5.377], [6.073, 1.426, 6.5], [3.725, 6.947, 6.683], [9.153, 5.271, 6.651], [5.13, 4.514, 8.491], [1.675, 7.003, 10.359], [9.352, 3.299, 11.46], [10.303, 4.247, 6.193], [4.221, 5.457, 6.225], [9.834, 3.293, 9.919], [0.993, 0.083, 9.402], [8.884, 9.826, 12.508], [6.274, 4.804, 9.654], [3.804, 10.355, 8.084], [9.627, 1.854, 12.133], [2.442, 7.147, 5.747], [4.506, 8.368, 6.446], [0.769, 9.697, 8.082], [0.193, 8.203, 5.983], [7.496, 9.059, 12.145], [6.256, 9.95, 12.636], [7.91, 7.113, 8.146], [4.909, 0.551, 9.034], [2.753, 8.466, 12.3], [7.689, 4.542, 8.717], [4.118, 2.11, 9.296], [3.37, 6.848, 8.279], [3.662, 0.385, 12.424], [9.126, 6.604, 10.958], [10.028, 0.297, 11.919], [0.895, 6.555, 24.184], [0.886, 2.553, 22.616], [0.894, 5.078, 22.8], [4.393, 1.301, 24.197], [9.93, 9.157, 20.94], [6.173, 10.389, 19.251], [2.644, 5.405, 24.616], [2.684, 4.862, 19.208], [2.763, 6.554, 20.406], [7.837, 8.22, 15.685], [6.142, 3.964, 23.09], [6.145, 0.153, 24.623], [0.891, 1.298, 24.196], [7.891, 10.332, 22.802], [7.302, 3.047, 18.682], [2.91, 3.747, 20.882], [0.841, 5.822, 18.894], [4.928, 7.612, 14.966], [7.834, 2.341, 16.703], [4.629, 2.592, 20.544], [7.893, 6.554, 24.187], [4.389, 7.802, 22.609], [0.893, 10.333, 22.795], [10.216, 4.608, 17.477], [2.641, 2.595, 24.571], [7.888, 2.555, 22.611], [1.226, 0.915, 19.071], [7.858, 7.443, 17.631], [6.145, 7.844, 24.564], [7.892, 1.303, 24.195], [4.394, 10.329, 22.808], [2.643, 3.963, 23.095], [6.553, 8.566, 18.479], [1.068, 8.891, 18.946], [4.506, 3.66, 18.845], [10.402, 8.561, 14.842], [6.142, 9.216, 23.092], [9.642, 9.219, 23.081], [7.838, 5.778, 20.754], [3.834, 7.407, 16.68], [5.884, 6.346, 20.418], [4.393, 6.549, 24.192], [2.636, 7.847, 24.562], [9.635, 2.599, 24.573], [7.888, 7.804, 22.602], [0.803, 7.449, 20.378], [6.301, 3.823, 21.012], [9.644, 5.41, 24.614], [4.392, 5.078, 22.801], [8.971, 4.04, 20.786], [9.643, 7.85, 24.552], [4.532, 7.688, 20.508], [4.389, 2.551, 22.611], [2.641, 9.215, 23.087], [4.083, 0.745, 19.782], [9.195, 9.101, 17.831], [9.544, 1.435, 20.742], [5.812, 9.182, 20.923], [6.098, 4.638, 17.888], [9.644, 0.155, 24.612], [6.143, 5.403, 24.615], [9.498, 6.717, 20.573], [5.758, 3.257, 16.454], [9.915, 10.402, 19.488], [2.638, 0.153, 24.615], [5.77, 0.846, 17.507], [7.892, 5.082, 22.799], [0.895, 7.804, 22.598], [6.14, 2.596, 24.566], [9.641, 3.966, 23.096], [9.745, 6.67, 16.792], [8.04, 0.641, 18.986], [6.333, 1.337, 20.758], [7.768, 5.729, 18.725], [2.754, 9.16, 20.889], [6.609, 3.458, 13.269], [6.394, 6.314, 16.618], [2.674, 10.039, 19.145], [4.839, 0.997, 14.857], [2.092, 7.216, 15.836], [7.52, 2.665, 14.564], [0.286, 6.679, 15.24], [7.779, 3.737, 11.682], [0.493, 0.252, 16.436], [7.961, 2.378, 20.445], [9.494, 9.692, 16.052], [6.673, 7.011, 14.694], [4.671, 3.954, 13.463], [1.385, 1.809, 17.228], [4.462, 1.719, 16.384], [3.034, 0.523, 17.385], [9.96, 2.464, 17.218], [4.019, 5.804, 17.76], [2.957, 3.346, 11.391], [3.827, 8.594, 18.42], [2.637, 2.521, 16.034], [1.48, 3.514, 18.2], [8.344, 0.573, 15.751], [2.546, 4.677, 9.275], [0.642, 4.865, 15.752]]}, "structure_after_r2SCAN": {"cell_angstrom": [10.5, 10.5, 30.0], "elements": "O Si O O O Si Si Si Si O O Si O O Si O O Si O O O Si O O O O O Si Si Si O O O O O Si O Si O Si O O O Si Si O O O Si Si O O Si O Si O O O O O O Si O O Si O O O O O O Si Hf O O Hf O Hf O Hf O O Hf O Hf O O O O O Hf Hf Hf O O Hf O O O Hf O Hf O Hf O O O O Hf Hf Hf Hf O Hf O O O Hf O O O O O Hf O Hf O O O O Hf O O O O Hf O O O O O Hf O O O O O Ta O Ta O O O Ta O O Ta Ta Ta O Ta Ta O O O O O O O O O O", "tags": "0001011010000111101011011110001101000101110000011001111010000110010101112222112111222211111122212211222211112211122221122121221111122111212222111111111111111111111111111111", "positions_angstrom": [[9.705, 2.914, 5.459], [5.353, 4.503, 6.87], [2.316, 9.972, 5.984], [6.663, 5.15, 13.36], [0.91, 6.389, 7.8], [9.516, 5.986, 12.269], [5.039, 0.516, 12.037], [0.956, 6.766, 6.2], [1.961, 6.975, 11.889], [6.154, 0.969, 8.065], [7.594, 1.298, 5.897], [10.492, 2.656, 8.609], [0.578, 3.699, 7.514], [7.474, 8.728, 10.335], [3.57, 3.555, 9.793], [0.632, 6.374, 12.637], [2.096, 10.04, 10.337], [9.18, 1.547, 6.236], [5.078, -0.107, 10.444], [6.654, 5.392, 6.49], [8.352, 4.166, 16.083], [2.147, 10.017, 11.96], [1.204, 1.643, 8.987], [0.764, 10.722, 12.473], [7.11, 7.748, 12.67], [5.543, 2.018, 11.772], [9.518, 4.382, 12.171], [7.882, 5.614, 7.496], [3.874, 9.891, 6.52], [2.011, 6.292, 8.985], [3.166, 5.953, 12.216], [6.489, 6.258, 10.185], [5.508, 2.968, 6.353], [8.996, 6.327, 13.747], [10.183, 0.298, 5.886], [0.75, 9.684, 6.449], [4.953, 0.424, 5.818], [7.773, 7.208, 9.85], [9.308, 1.839, 7.834], [3.695, 4.433, 12.112], [10.028, 10.533, 10.193], [4.837, 4.389, 10.764], [0.666, 5.363, 5.377], [6.073, 1.426, 6.5], [3.725, 6.947, 6.683], [9.153, 5.271, 6.651], [5.13, 4.514, 8.491], [1.575, 7.007, 10.326], [8.924, 3.279, 11.183], [10.303, 4.247, 6.193], [4.221, 5.457, 6.225], [9.873, 3.391, 9.875], [0.93, 0.09, 9.385], [8.796, 9.771, 12.383], [6.345, 4.694, 9.768], [3.804, 10.355, 8.084], [9.106, 1.819, 11.844], [2.442, 7.147, 5.747], [4.506, 8.368, 6.446], [0.769, 9.697, 8.082], [0.193, 8.203, 5.983], [7.363, 9.133, 11.934], [6.224, 10.068, 12.543], [7.91, 7.113, 8.146], [4.909, 0.551, 9.034], [2.242, 8.455, 12.403], [7.689, 4.542, 8.717], [4.109, 2.129, 9.264], [3.37, 6.848, 8.279], [3.485, 0.233, 12.444], [9.015, 6.648, 10.846], [9.8, 0.362, 11.762], [0.811, 6.404, 23.525], [0.803, 2.402, 21.957], [0.811, 4.928, 22.141], [4.309, 1.15, 23.537], [9.911, 9.062, 20.302], [6.112, 10.252, 18.63], [2.561, 5.254, 23.957], [2.587, 4.699, 18.637], [2.651, 6.461, 19.749], [7.863, 8.105, 15.365], [6.059, 3.814, 22.431], [6.061, 0.002, 23.963], [0.808, 1.147, 23.536], [7.807, 10.181, 22.142], [7.19, 2.884, 18.031], [2.842, 3.598, 20.257], [0.694, 5.544, 18.486], [5.053, 7.505, 14.446], [7.869, 2.255, 16.118], [4.549, 2.402, 19.908], [7.81, 6.403, 23.527], [4.306, 7.651, 21.949], [0.809, 10.182, 22.135], [10.18, 4.42, 16.93], [2.558, 2.444, 23.911], [7.804, 2.404, 21.951], [1.221, 0.758, 18.422], [8.002, 7.272, 17.326], [6.062, 7.693, 23.905], [7.808, 1.152, 23.535], [4.31, 10.178, 22.148], [2.559, 3.812, 22.435], [6.626, 8.453, 17.93], [1.098, 8.68, 18.274], [4.337, 3.345, 18.14], [10.452, 8.41, 14.403], [6.059, 9.065, 22.433], [9.558, 9.068, 22.421], [7.757, 5.766, 20.144], [4.064, 7.229, 16.16], [5.816, 6.21, 19.901], [4.31, 6.398, 23.532], [2.553, 7.696, 23.902], [9.552, 2.448, 23.913], [7.805, 7.653, 21.942], [0.668, 7.331, 19.672], [6.19, 3.67, 20.326], [9.56, 5.259, 23.955], [4.308, 4.927, 22.142], [8.876, 4.002, 20.13], [9.56, 7.699, 23.892], [4.436, 7.544, 19.877], [4.306, 2.4, 21.952], [2.558, 9.064, 22.427], [4.054, 0.57, 19.143], [9.25, 9.063, 17.308], [9.509, 1.414, 20.113], [5.73, 9.038, 20.281], [5.933, 4.493, 17.383], [9.56, 0.004, 23.953], [6.06, 5.252, 23.955], [9.123, 6.96, 19.282], [5.686, 3.235, 15.805], [9.878, 10.363, 18.902], [2.555, 0.002, 23.956], [5.707, 0.736, 16.852], [7.809, 4.931, 22.14], [0.812, 7.653, 21.938], [6.056, 2.445, 23.906], [9.557, 3.816, 22.436], [9.859, 6.546, 16.428], [7.981, 0.53, 18.422], [6.275, 1.198, 20.134], [7.553, 5.451, 18.168], [2.699, 9.051, 20.241], [6.244, 3.308, 13.041], [6.288, 6.203, 16.175], [2.66, 9.871, 18.484], [5.032, 1.192, 14.138], [2.219, 7.021, 15.45], [7.502, 2.565, 14.043], [0.418, 6.593, 14.883], [7.273, 3.69, 11.024], [0.455, 0.172, 15.734], [7.876, 2.281, 19.8], [9.399, 9.544, 15.497], [6.816, 6.803, 14.287], [4.403, 3.924, 13.431], [1.368, 1.626, 16.578], [4.464, 1.686, 15.757], [3.036, 0.41, 16.745], [9.901, 2.289, 16.733], [4.042, 5.68, 17.385], [2.792, 3.375, 11.283], [3.92, 8.489, 17.809], [2.627, 2.341, 15.358], [1.483, 3.377, 17.496], [8.305, 0.464, 15.196], [2.509, 4.693, 9.214], [0.576, 4.719, 15.182]]}, "run_times": ["melt and quench of 2 cells with the learned potential PET-MAD, 64 runs (172 atoms): 2,169 to 5,211 s each on 4 vCPUs (AMD EPYC, Intel Xeon).", "r²SCAN relaxation, 128 runs (172 atoms): 123 to 933 s each on 16 vCPUs (AMD EPYC, Intel Xeon).", "HSE06 single point, 4 runs (172 atoms): 501 to 856 s each on 16 vCPUs (AMD EPYC, Intel Xeon)."]}